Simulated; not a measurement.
{"formula": "BaAu2SnBi", "space_group": "P2_1/m", "property": "electric field gradients and quadrupole couplings", "method": {"name": "r²SCAN+rVV10", "program": "dft", "known_error": "These runs use's own PAW data, which differ from the ground state's."}, "notes": ["Spin–orbit coupling is left out, which can move the gradients at and beside Au, Sn and Bi. In our tests it moved some heavy elements' by next to nothing, and Bi's in Bi₂Se₃ by over half."], "caution": "Some of these results are doubtful; see the notes after them.", "structure": {"cell": {"a": 4.887, "b": 4.854, "c": 11.44, "beta": 90.83}, "sites": [["Ba", "2e", 0.2439, 0.25, 0.2371], ["Au", "2e", 0.2507, 0.25, 0.6504], ["Au", "2e", 0.7848, 0.25, 1.0004], ["Sn", "2e", 0.2791, 0.25, 0.884], ["Bi", "2e", 0.7486, 0.25, 0.5002]], "relaxed_in": "r²SCAN+rVV10", "starting_structure": "a guess, made by putting other elements into another crystal's structure, and relaxing or resizing it with learned potentials"}, "values": {"sites": {"Ba": {"Vzz_1e21_V_per_m2": 2.66, "asymmetry": 0.09, "isotope": "137Ba", "quadrupole_coupling_size_MHz": 15.2, "highest_NQR_line_MHz": 7.61}, "Au1": {"Vzz_1e21_V_per_m2": -9.49, "asymmetry": 0.1, "isotope": "197Au", "quadrupole_coupling_size_MHz": 125, "highest_NQR_line_MHz": 62.9}, "Au2": {"Vzz_1e21_V_per_m2": -4.54, "asymmetry": 0.37, "isotope": "197Au", "quadrupole_coupling_size_MHz": 60.1, "highest_NQR_line_MHz": 30.8}, "Sn": {"Vzz_1e21_V_per_m2": -1.19, "asymmetry": 0.99}, "Bi": {"Vzz_1e21_V_per_m2": -41.8, "asymmetry": 0.06, "Vzz_axis": "along c", "isotope": "209Bi", "quadrupole_coupling_size_MHz": 427, "highest_NQR_line_MHz": 71.1}}}, "ground_state": {"method": "r²SCAN+rVV10", "program": "dft", "energy_above_hull_meV_per_atom": 0, "magnetic_order": "none"}, "notes_on_the_results": {"notes": ["The gradients are for atoms at rest. Vzz is the tensor's principal value of largest size. A coupling is the size of eQVzz/h, for the isotope's tabulated quadrupole moment Q (Stone, IAEA, INDC(NDS)-0833, 2021, and for Bi arXiv:2503.19488). A site's number counts its element's sites in the structure's order.", "By Löwdin's projections in the DFT code, Bi's p orbital along the axis of Vzz holds 1.27 electrons, and the two across it 1.05 each on average. These counts move charge from anions to cations, so they compare only between sites with like neighbours, and to about 0.03 electron. In our tests such counts followed large changes of a gradient, but not always those of about 10%.", "The gradient at Au1 and Au2 is less sure than the known error says. Those of linear gold(I) were 11 to 38% too small, and those of square-planar gold(III) up to 1.9 mm/s off, most of all where the measured one is near zero.", "At Ba, Au1, Au2 and Sn, a coarser mesh of k-points may change the gradient by up to a quarter, or by 0.04 × 10²¹ V/m² where it is small.", "Where the asymmetry is near 1, Vzz's sign and axis say little."]}, "run_times": {"this_property": ["r²SCAN+rVV10 single point with electric field gradients (10 atoms, 1,440 k-points): 65 s on 16 vCPUs (Intel Xeon).", "r²SCAN+rVV10 single point with electric field gradients on a coarser k-mesh as a check (10 atoms, 720 k-points): 2.7 min on 4 vCPUs (Intel Xeon).", "r²SCAN+rVV10 single point (10 atoms, 294 k-points): 17 s on 16 vCPUs (AMD EPYC).", "Together these used 33 vCPU-minutes."]}}